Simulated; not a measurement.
{"formula": "CaTaWO6", "space_group": "P4_2nm", "property": "magnetic ground state among collinear orders", "method": {"name": "r²SCAN+U (U = 3 eV on W)", "program": "dft", "known_error": "On oxides and halides with a U in our tests, it told rightly whether a magnet has a net moment or is an antiferromagnet in 158 of 184, missed measured ordered moments by 0.3 μB on average, and gave an order to 10 of 11 that really have none. Its competing phases and elements may have used one too. Put on one zero, their energies agreed within 0.13 meV per atom in nine of ten, but about one magnetic run in fifty ended in another state."}, "notes": ["The moments are spins alone, and a site's is that within a sphere whose radius is about 0.4 of its atom's shortest bond. That holds only a third to three quarters of a 4d or 5d ion's spin.", "The values with spin–orbit coupling rest on a further run, with no atom moved and the spins started along c. All the others leave it out.", "The gap in r²SCAN+U may be too narrow, but a U on Mo or W can also open a gap in a crystal that is really a metal.", "The magnetic orders were compared without spin–orbit coupling, which is strong on W, and can change which is lowest.", "A U can give moments to a compound with one d electron that really has none, as it does the metal SrVO₃, and VO₂, whose ions really pair."], "caution": "Some of these results are doubtful; see the notes after them.", "values": {"magnetic_order": "ferromagnetic", "kind_of_order_is_decided_in_this_method": true, "net_moment_μB_per_formula_unit": 1.0, "magnetisation_T": 0.1, "site_moments_μB": {"Ta": 0.03, "W": 0.43}, "with_spin_orbit": {"sizes_of_spin_moments_μB": {"W": 0.42}, "net_spin_moment_μB_per_formula_unit": 0.98}, "without_it_on_the_same_k_points": {"sizes_of_spin_moments_μB": {"W": 0.43}, "net_spin_moment_μB_per_formula_unit": 1.0}, "list_of_orders": [{"order": "parallel spins", "energy_meV_per_magnetic_atom": 0}, {"order": "spins opposed in 1/4 of the W–W pairs at 4.83 Å and 1/4 at 5.91 Å", "energy_meV_per_magnetic_atom": 1.5}, {"order": "spins opposed in none of the W–W pairs at 4.83 Å and half at 5.91 Å", "energy_meV_per_magnetic_atom": 1.7}, {"order": "spins opposed in all of the W–W pairs at 4.83 Å and half at 5.91 Å", "energy_meV_per_magnetic_atom": 2.3}]}, "structure": {"cell": {"a": 4.826, "c": 9.645}, "sites": [["Ca", "2a", 0, 0, 0], ["Ta", "2a", 0, 0, 0.3391], ["W", "2a", 0, 0, 0.6684], ["O", "4c", 0.1754, 0.1754, 0.5031], ["O", "4c", 0.2176, 0.2176, 0.8145], ["O", "4c", 0.2226, 0.2226, 0.1936]], "relaxed_in": "r²SCAN+U (U = 3 eV on W)", "starting_structure": "a calculated one from the Alexandria database"}, "ground_state": {"method": "r²SCAN+U", "program": "dft", "energy_above_hull_meV_per_atom": 93}, "notes_on_the_results": {"notes": ["By their coarse meshes of k-points, the list's energies can be several meV off.", "The lowest calculated mixture of competing phases rests on the fitted energy of W, with which that metal's compounds are usually off by 0.1 eV for each of its atoms, and seldom by over 0.3. Alloys and other metal-rich compounds of W are left out in r²SCAN+U, and one of them might lower the mixture.", "This is the lowest state found from nine collinear starts. The list's distances and energies, per W, are from rougher runs with fewer k-points, on the structure relaxed from parallel spins. With the full k-points, and relaxed only where that promised a gain, the best other state of short period (spins opposed in all of the pairs at 4.83 Å and half at 5.91 Å) lies 3.0 meV per W higher. An order that turns over less often, as with two layers up and two down, or unevenly, as with one spin in four, lies closer to parallel spins, at +1.5 meV per W with the full k-points, but isn't counted as the best other state. At least one more order whose period is longer than the shortest in its direction lies closer too, and isn't counted either. The list leaves out further states, from +2.9 up.", "The electrons with a U may settle in several states, and this is the lowest that a search found in this cell."]}}